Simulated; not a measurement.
{"formula": "BaMgAlGe2", "space_group": "I-4m2", "property": "relaxed structure and formation energy", "method": {"name": "r²SCAN", "program": "dft", "known_error": "On alloys and other crystals with few anions or none in our tests, it missed measured formation enthalpies by 0.05 eV per atom and volumes by 1.5% on average. Its competing phases and elements may have used any of our builds. Put on one zero, their energies agreed within 0.13 meV per atom in nine of ten, but about one magnetic run in fifty ended in another state."}, "notes": ["A learned potential took the relaxation's first steps, and DFT finished it. No distortion of lower symmetry was looked for, except any that an order of spins or orbitals brings, so the crystal may be unstable against one.", "The hull is built from a list of measured and predicted phases of these elements, in the same method. Most of those were relaxed by a learned potential and then loosely by DFT, which in a few left the potential's cell as it was.", "The states at the Fermi level are averaged over about 0.1 eV.", "The formation energy is relative to bcc Ba, hcp Mg, fcc Al and diamond Ge.", "Our list of phases has no other structure of this formula, so none was compared."], "structure": {"cell": {"a": 4.42, "c": 12.285}, "sites": [["Ba", "2a", 0, 0, 0], ["Mg", "2c", 0, 0.5, 0.25], ["Al", "2d", 0, 0.5, 0.75], ["Ge", "4e", 0, 0, 0.3755]], "relaxed_in": "r²SCAN", "before_relaxation": {"source": "a calculated one from the Alexandria database", "space_group": "I-4m2", "cell": {"a": 4.494, "c": 11.975}, "sites": [["Ba", "2a", 0, 0, 0], ["Mg", "2c", 0, 0.5, 0.25], ["Al", "2d", 0, 0.5, 0.75], ["Ge", "4e", 0, 0, 0.3795]]}}, "values": {"formation_energy_eV_per_atom": -0.489, "energy_above_hull_meV_per_atom": 37, "cohesive_energy_eV_per_atom": 3.51, "band_gap_eV": 0.0, "states_at_fermi_level_per_eV_per_atom": 0.38, "unenhanced_sommerfeld_coefficient_mJ_per_K2_per_mol_of_atoms": 0.89, "density_g_per_cm3": 4.62, "volume_Å3_per_atom": 24.0, "magnetic_order": "none", "dimensions_of_bonding": 3, "is_polar": false, "nearest_neighbours_Å": {"Al–Ge": 2.69, "Mg–Ge": 2.69, "Ba–Ge": 3.48}, "neighbours": {"Ba": "8 Ge at 3.48 Å, 4 Mg at 3.78 Å and 4 Al at 3.78 Å", "Mg": "4 Ge at 2.69 Å, 4 Al at 3.13 Å and 4 Ba at 3.78 Å", "Al": "4 Ge at 2.69 Å, 4 Mg at 3.13 Å and 4 Ba at 3.78 Å", "Ge": "2 Mg at 2.69 Å, 2 Al at 2.69 Å, 1 Ge at 3.06 Å and 4 Ba at 3.48 Å"}, "lowest_mixture_of_other_formulas": [{"formula": "BaAl2Ge2", "space_group": "Pnma", "share_of_atoms": 0.5, "formation_energy_eV_per_atom": -0.495, "structure_is_from": "the Materials Project"}, {"formula": "BaMg2Ge2", "space_group": "I4/mmm", "share_of_atoms": 0.5, "formation_energy_eV_per_atom": -0.556, "structure_is_from": "the Materials Project"}], "energy_above_that_mixture_meV_per_atom": 37}, "notes_on_the_results": {"notes": ["No moments survive from a start with parallel spins."]}, "run_times": {"relaxation_and_ground_state": ["The learned potential PET-MAD, first guess at the structure, which DFT may not use (5 atoms): 13 s on 4 vCPUs (AMD EPYC).", "r²SCAN single point, 4 runs (5 atoms): from 7 s (256 k-points, light settings) to 13 s (256 k-points, spin-polarised, light settings) on 4 vCPUs (AMD EPYC), summing to 42 s.", "r²SCAN relaxation (5 atoms, 400 k-points, 6 steps): 19 s on 4 vCPUs (AMD EPYC).", "r²SCAN single point with band energies (5 atoms, 400 k-points, bands at 172 k-points): 15 s on 4 vCPUs (AMD EPYC).", "Together these used 5.9 vCPU-minutes."]}}